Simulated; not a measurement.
{"formula": "Rb2AgAsS4", "space_group": "P-1", "property": "effective masses", "method": {"name": "r²SCAN+rVV10 without spin–orbit coupling or phonons, as the bare bands' conductivity masses, averaged over each edge's carriers at 300 K", "program": "The DFT code and BoltzTraP2 26.3.1", "known_error": "In our tests against HSE06 with spin–orbit coupling, r²SCAN's mean masses were 8% off for the electrons of 12 semiconductors and 13% off for the holes of nine, which were mostly too light."}, "notes": ["A carrier's mass is the harmonic mean over directions.", "The distance to the next band is the least at one k-point, among the states within 0.1 eV of the edge.", "Coordinates of k are in the reciprocal axes of the conventional cell.", "The remaining notes are on the crystal's structure and ground state.", "r²SCAN+rVV10 puts Cu's and Ag's filled d levels too high, so such a compound's gap is typically 0.6 to 1.1 eV too narrow, and can close."], "structure": {"cell": {"a": 6.708, "b": 6.953, "c": 10.945, "alpha": 94.98, "beta": 108.74, "gamma": 111.09}, "sites": [["Rb", "2i", 0.0578, 0.0174, 0.306], ["Rb", "2i", 0.3472, 0.7324, 0.1023], ["Ag", "2i", 0.3017, 0.5985, 0.4159], ["As", "2i", 0.3629, 0.6442, 0.7357], ["S", "2i", 0.055, 0.5637, 0.785], ["S", "2i", 0.3295, 0.224, 0.086], ["S", "2i", 0.3311, 0.3549, 0.6188], ["S", "2i", 0.3759, 0.877, 0.614]], "relaxed_in": "r²SCAN+rVV10", "starting_structure": "a calculated one from the Open Quantum Materials Database"}, "values": {"electron_mass_mₑ": 0.66, "electron_masses_by_direction_mₑ": {"at 6° from b": 0.41, "at 19° from a": 0.79, "at 6° from the normal to the ab plane": 1.2}, "electron_density_of_states_mass_mₑ": 0.65, "effective_density_of_conduction_states_at_300_K_per_cm3": 1.3e+19, "conduction_bottom_at": "Γ", "distance_to_the_next_conduction_band_eV": 0.26, "hole_mass_mₑ": 2.5, "hole_masses_by_direction_mₑ": {"at 10° from b": 1.3, "at 22° from the normal to the bc plane": 2.8, "at 3° from the normal to the ab plane": 11}, "hole_density_of_states_mass_mₑ": 3.9, "effective_density_of_valence_states_at_300_K_per_cm3": 2e+20, "valence_top_at": "zone-boundary point k = (0, 0, 0.5)", "distance_to_the_next_valence_band_eV": 0.02}, "ground_state": {"method": "r²SCAN+rVV10", "program": "dft", "energy_above_hull_meV_per_atom": 0, "magnetic_order": "none"}, "run_times": {"this_property": ["r²SCAN+rVV10 single point with band energies, 5 runs (16 atoms, 24 k-points): from 16 s (bands at 74 k-points) to 30 s (bands at 298 k-points) on 16 vCPUs (AMD EPYC), summing to 2.0 min.", "BoltzTraP2, band interpolation and Boltzmann transport (16 atoms, 7 bands, 606 irreducible k-points): 7 s on 4 vCPUs (AMD EPYC).", "Together these used 33 vCPU-minutes."]}}